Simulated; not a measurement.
{"material": "Pm-3m TmMg(110) on Pm-3n Cr₃Si(110)", "family": "joints between two conductors", "design": {"substrate": "Cr3Si", "film": "TmMg", "fit": 1}, "method": "One abrupt interface between two stoichiometric slabs in vacuum, at 0 K, with the film strained to the substrate. Indices are on the axes of each space group's standard setting. Each crystal was relaxed beforehand in r²SCAN+rVV10 in VASP. The learned potential PET-MAD ranked its faces and endings, and with D3 chose the arrangement, and but for magnetic metals and some other magnets set the film's thinning and inner displacements and each slab's far face, which DFT holds as they are. r²SCAN+rVV10 in our DFT code (PAW, 480 eV, dipole correction) relaxed up to 6 Å on each side of the interface, and the same atoms of each slab alone, for up to three pairs of endings. The values are those of the pair with the highest work of separation less the cost of its two cuts, which is the potential's less what the bare slabs gain in DFT.", "check_against_measurements": {"summary": "The works were compared with published values for 30 pairs. The 6 pairs of solid elements, whose values rest on estimated surface energies, were 0.27 J/m² off (root mean square), but the 24 of a metal on a carbide, nitride or boride, mostly measured as liquid drops and then raised by 28% (the median by which the solid metals' calculated surface energies exceed their liquids' measured surface tensions), were 1.3 J/m² too high on average, and their differences hardly beat predicting none (1.15 against 1.26 J/m²). The work functions of 41 faces, nearly all of elements, were 0.31 eV off, and 0.11 eV too low on average. Works between other compounds, and the distance, are unchecked. About a fifth of the library was added after this comparison: most of its magnets, ordered alloys and semimetals, every crystal of over 24 atoms, and those with Pr, Nd or a noble gas.", "properties": {"work of separation": {"bar": "missed, with an error in a change of 1.18 J/m², against a bar of 0.45 and 1.44 for predicting no change", "least_change_taken_as_resolved": "1.45 J/m²"}, "contact potential": {"bar": "missed, with an error in a change of 0.41 eV, against a bar of 0.30 and 0.82 for predicting no change", "least_change_taken_as_resolved": "0.45 eV"}}}, "known_limit": "Where our DFT code holds a lanthanide's 4f shell in the core, it uses pslibrary's PAW files with an added f projector. That projector was set by agreement with VASP, so a repeat in VASP isn't wholly independent.", "warnings": ["The 4f electrons of Tm are held in the core, as for a trivalent atom, by pslibrary's PAW files with an added f projector that was set by agreement with VASP.", "Nothing tests how far the two crystals would react in time, or whether this interface could be grown. Other faces, endings or oxygen contents can give very different values."], "caution": "Some of these results are doubtful; see the notes after them.", "substrate": {"formula": "Cr3Si", "space_group": "Pm-3n", "lattice_lengths_A": [4.466, 4.466, 4.466], "face": "(110)", "cells_in_the_ending": 1, "outer_planes_before_relaxing": "Cr₂, Cr₂ at 0.8 Å, Cr₂ at 1.6 Å, Si₂ at 2.4 Å", "on_the_relaxed_bare_face": "each element's outermost atom lies at a depth of 0.0 Å for Cr and 2.3 Å for Si", "bare_work_function_eV": 4.25}, "film": {"formula": "TmMg", "space_group": "Pm-3m", "lattice_lengths_A": [3.736, 3.736, 3.736], "face": "(110)", "cells_in_the_ending": 1, "outer_planes_before_relaxing": "TmMg, TmMg at 2.6 Å", "on_the_relaxed_bare_face": "each element's outermost atom lies at a depth of 0.0 Å for Mg and 0.4 Å for Tm", "note": "The lattice lengths are the unstrained crystal's, and the bare levels the strained film's.", "bare_work_function_eV": 3.88}, "fit": "3 cells of TmMg(110) on 2 of Cr₃Si(110), with [1-11] along [1-10], in 56.4 Å² and 94 atoms; the film is strained by −2.4% and −2.4% in the plane and +1.1% along its normal", "values": {"work_of_separation_J_per_m2": 3.41, "shortest_distance_across_A": 2.65, "contact_potential_eV": -0.37}, "standard_errors": {}, "definitions": {"work_of_separation_J_per_m2": "The energy to part the interface into two relaxed slabs, with the film still strained.", "shortest_distance_across_A": "The shortest distance between an atom of the substrate and one of the film.", "contact_potential_eV": "The film's work function less the substrate's, on the bare faces that join."}, "search": ["the learned potential PET-MAD, with D3's dispersion, relaxed 30 placings of 3 pairs of endings, and has a work of separation of 3.49 J/m² for this one", "Cr₃Si ends, before relaxing and in one cell of its face, in Cr₂, Cr₂ at 0.8 Å, Cr₂ at 1.6 Å, Si₂ at 2.4 Å", "TmMg ends, before relaxing and in one cell of its face, in TmMg, TmMg at 2.6 Å", "the potential has no spin, and was given Y in place of Tm"], "other_endings": ["in the same DFT with Cr₃Si ending in Si₂, Cr₂ at 0.8 Å, Cr₂ at 1.6 Å, Cr₂ at 2.4 Å, which ranks 0.31 J/m² behind: contact potential −0.79 eV and work of separation 3.13 J/m², with a bare work function of 4.67 eV for Cr₃Si and Mg–Si nearest across (its joined cell's furthest atom, of Mg, moved 1.24 Å; less sure, for a rearranged joined cell)", "in the same DFT with Cr₃Si ending in Si, Cr₂ at 0.8 Å, Cr₂ at 1.6 Å, Cr₂ at 2.4 Å (the cut goes through a plane of Si₂, and leaves it partly filled, with Si), which ranks 0.42 J/m² behind: contact potential −0.89 eV and work of separation 2.96 J/m², with a bare work function of 4.77 eV for Cr₃Si and Mg–Si nearest across (its joined cell's furthest atom, of Mg, moved 0.87 Å)"], "bonding": "shortest distance across 2.65 Å (Tm–Cr, the film's atom first); contacts within 1.17 times their covalent radii and 0.7 Å of both atoms' shortest: Tm–Cr 26.6 per nm² at 2.65–3.51 Å, Mg–Cr 14.2 per nm² at 2.66–3.14 Å", "structure": {"cell_A": [[0.0, 6.316, 0.0], [-8.932, 0.0, 0.0], [0.0, 0.0, 38.4]], "symbols": "Si Si Cr Cr Cr Cr Cr Cr Si Si Cr Cr Cr Cr Cr Cr Si Si Cr Cr Cr Cr Cr Cr Si Si Cr Cr Cr Cr Cr Cr Si Si Cr Cr Cr Cr Cr Cr Si Si Cr Cr Cr Cr Cr Cr Si Si Cr Cr Cr Cr Cr Cr Si Si Cr Cr Cr Cr Cr Cr Tm Mg Tm Mg Tm Mg Tm Mg Tm Mg Tm Mg Tm Mg Tm Mg Tm Mg Tm Mg Tm Mg Tm Mg Tm Mg Tm Mg Tm Mg", "substrate_atoms": 64, "positions_from_the_learned_potential_A": [[-4.46, 6.3, 6.74], [-2.23, 3.18, 6.74], [-2.23, 5.57, 7.42], [-4.46, 3.9, 7.42], [-3.35, 1.58, 8.25], [-1.11, 1.58, 8.25], [-2.23, 4.0, 9.01], [-4.47, 5.47, 9.01], [-4.47, 3.16, 9.8], [-2.23, 6.31, 9.8], [-2.23, 2.36, 10.58], [-4.47, 0.8, 10.58], [-3.35, 4.74, 11.38], [-1.12, 4.74, 11.38], [-2.23, 0.79, 12.16], [-4.47, 2.37, 12.16], [-4.47, 0.0, 12.95], [-2.23, 3.16, 12.95], [-2.23, 5.52, 13.74], [-4.47, 3.96, 13.74], [-3.35, 1.57, 14.52], [-1.12, 1.58, 14.52], [-2.24, 3.95, 15.32], [-4.47, 5.51, 15.31], [-4.45, 3.11, 16.07], [-2.24, 0.03, 16.07], [-2.23, 2.35, 17.04], [-4.47, 0.78, 17.05], [-3.34, 4.72, 17.58], [-1.08, 4.78, 17.57], [-2.23, 0.53, 18.44], [-4.49, 2.55, 18.43], [-8.93, 6.3, 6.74], [-6.7, 3.18, 6.74], [-6.7, 5.57, 7.42], [-8.93, 3.9, 7.42], [-7.82, 1.58, 8.25], [-5.58, 1.58, 8.25], [-6.7, 4.0, 9.01], [-8.93, 5.47, 9.01], [-8.93, 3.16, 9.8], [-6.7, 6.31, 9.8], [-6.7, 2.36, 10.58], [-0.0, 0.8, 10.58], [-7.82, 4.74, 11.38], [-5.58, 4.74, 11.38], [-6.7, 0.79, 12.16], [0.0, 2.37, 12.16], [0.0, 0.0, 12.95], [-6.7, 3.16, 12.95], [-6.7, 5.52, 13.73], [-0.0, 3.96, 13.73], [-7.81, 1.58, 14.52], [-5.58, 1.58, 14.53], [-6.7, 3.96, 15.29], [-8.93, 5.52, 15.3], [-0.0, 3.15, 16.04], [-6.7, 0.02, 16.06], [-6.72, 2.36, 16.99], [-8.92, 0.8, 17.0], [-7.82, 4.75, 17.57], [-5.61, 4.68, 17.53], [-6.52, 0.82, 18.38], [-0.13, 2.38, 18.31], [-5.04, 5.43, 31.48], [-5.04, 2.28, 31.66], [-3.55, 1.22, 28.93], [-6.52, 0.17, 28.82], [-5.03, 5.43, 26.15], [-5.03, 2.28, 26.15], [-3.55, 1.24, 23.71], [-6.49, 0.24, 23.15], [-4.85, 5.49, 20.12], [-4.82, 2.14, 21.05], [-8.01, 1.22, 31.48], [-8.01, 4.38, 31.66], [-6.52, 3.33, 28.93], [-0.57, 2.28, 28.82], [-8.01, 1.22, 26.15], [-8.01, 4.38, 26.15], [-6.57, 3.4, 23.41], [-0.57, 2.16, 23.15], [-8.43, 0.06, 20.16], [-7.15, 3.25, 19.9], [-2.06, 3.33, 31.48], [-2.06, 0.17, 31.66], [-0.57, 5.43, 28.93], [-3.54, 4.38, 28.82], [-2.05, 3.33, 26.15], [-2.05, 0.17, 26.15], [-0.56, 5.36, 23.51], [-3.56, 4.4, 23.16], [-1.9, 3.54, 20.16], [-2.28, 0.49, 21.14]], "relaxed_positions_A": [[-4.46, 6.3, 6.74], [-2.23, 3.18, 6.74], [-2.23, 5.57, 7.42], [-4.46, 3.9, 7.42], [-3.35, 1.58, 8.25], [-1.11, 1.58, 8.25], [-2.23, 4.0, 9.01], [-4.47, 5.47, 9.01], [-4.47, 3.16, 9.8], [-2.23, 6.31, 9.8], [-2.23, 2.36, 10.58], [-4.47, 0.8, 10.58], [-3.35, 4.74, 11.38], [-1.12, 4.74, 11.38], [-2.23, 0.79, 12.16], [-4.47, 2.37, 12.16], [-4.47, 0.0, 12.95], [-2.23, 3.16, 12.95], [-2.24, 5.51, 13.74], [-4.47, 3.97, 13.74], [-3.35, 1.58, 14.52], [-1.12, 1.57, 14.54], [-2.26, 3.92, 15.34], [-4.47, 5.56, 15.34], [-4.48, 3.13, 16.07], [-2.25, 0.03, 16.08], [-2.26, 2.34, 17.06], [-4.48, 0.81, 17.08], [-3.33, 4.71, 17.6], [-1.1, 4.78, 17.6], [-2.02, 0.54, 18.45], [-4.5, 2.74, 18.44], [-8.93, 6.3, 6.74], [-6.7, 3.18, 6.74], [-6.7, 5.57, 7.42], [-8.93, 3.9, 7.42], [-7.82, 1.58, 8.25], [-5.58, 1.58, 8.25], [-6.7, 4.0, 9.01], [-8.93, 5.47, 9.01], [-8.93, 3.16, 9.8], [-6.7, 6.31, 9.8], [-6.7, 2.36, 10.58], [-0.0, 0.8, 10.58], [-7.82, 4.74, 11.38], [-5.58, 4.74, 11.38], [-6.7, 0.79, 12.16], [0.0, 2.37, 12.16], [0.0, 0.0, 12.95], [-6.7, 3.16, 12.95], [-6.7, 5.51, 13.74], [-0.01, 3.97, 13.74], [-7.82, 1.58, 14.53], [-5.59, 1.58, 14.53], [-6.72, 3.94, 15.32], [-8.94, 5.53, 15.32], [-0.04, 3.14, 16.07], [-6.69, 0.02, 16.06], [-6.72, 2.36, 17.02], [-8.91, 0.79, 17.01], [-7.82, 4.72, 17.56], [-5.64, 4.71, 17.58], [-6.44, 0.75, 18.39], [-0.15, 2.36, 18.36], [-4.85, 5.45, 31.35], [-4.85, 2.29, 31.53], [-3.36, 1.24, 28.8], [-6.33, 0.18, 28.68], [-4.84, 5.45, 26.02], [-4.84, 2.29, 26.02], [-3.37, 1.24, 23.66], [-6.34, 0.28, 23.09], [-4.74, 5.44, 20.15], [-4.7, 2.11, 21.03], [-7.82, 1.24, 31.35], [-7.82, 4.4, 31.53], [-6.34, 3.34, 28.8], [-0.38, 2.29, 28.68], [-7.82, 1.24, 26.02], [-7.82, 4.39, 26.02], [-6.37, 3.44, 23.37], [-0.38, 2.15, 23.04], [-8.31, -0.04, 20.09], [-7.09, 3.19, 19.91], [-1.87, 3.34, 31.35], [-1.87, 0.19, 31.53], [-0.38, 5.45, 28.8], [-3.36, 4.4, 28.68], [-1.86, 3.34, 26.02], [-1.86, 0.18, 26.02], [-0.38, 5.35, 23.42], [-3.37, 4.39, 23.13], [-1.87, 3.51, 20.15], [-2.11, 0.43, 21.12]], "largest_force_eV_per_A": 0.063}, "notes_on_the_results": {"warnings": ["The joined cell has rearranged, moving an atom of Mg in TmMg by 1.6 Å, and another search could end elsewhere."]}, "run_times": ["structure search with the learned potential PET-MAD and D3 (94 atoms): 327 s on 16 vCPUs (AMD EPYC).", "r²SCAN+rVV10 relaxation of a slab in our DFT code, 7 runs (30 to 94 atoms): 27 to 1,337 s each on 16 vCPUs (AMD EPYC, Intel Xeon).", "r²SCAN+rVV10 single point of a slab in our DFT code, 7 runs (30 to 94 atoms): 49 to 375 s each on 16 vCPUs (AMD EPYC, Intel Xeon)."]}